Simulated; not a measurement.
{"material": "amorphous HfSiO₄", "defect": "Co in place of Si", "method": "These results are calculated by density functional theory, in the hybrid HSE06 unless a key names another functional. The film is modelled by 6 periodic cells, with no surface, which were chosen from 8 for a low energy, a wide gap and few dangling bonds. First the learned potential PET-MAD-S 1.6 quenched them from the melt at about 70 K/ps, with springs to keep hot anions from pairing. r²SCAN then aged each by keeping whichever of over 100 local disturbances lowered it, and r²SCAN+rVV10 relaxed it to zero stress. Plain r²SCAN then relaxed its atoms once more. Each site is a random Si atom of a cell. The film only relaxes about the defect, and isn't melted or annealed with it, so an impurity that was there during growth may be bonded otherwise. Our plane-wave PAW DFT code relaxed each charge at fixed volume and spin, first in r²SCAN (500 eV) from distorted starts and from the neighbouring charges' structures, and then in HSE06 (450 eV) from the best of those, at Γ. Spin–orbit coupling and zero-point motion are left out. Charged cells have Kumagai and Oba's correction, and vertical levels that of Gake et al., both in our own code, with the film's dielectric constants from perturbation theory in r²SCAN, at Γ in one to three of its cells.", "known_error": "In our tests, mostly on vacancies, H and main-group guests in oxides and nitrides, a site's thermodynamic level in HSE06 moved by 0.05 eV in VASP at the same structures (root mean square), by 0.2 in a cell four times as large, and by 0.2 with 60% more starts, which moved a mean of six sites by 0.1. Most hardly moved, and a few by 1 eV or more. Those starts moved HSE06's vertical levels by 0.4 eV, and formation energies in both HSE06 and r²SCAN by 0.2, apart from two sites in Si₃N₄. Where we compared them, HSE06's gaps of such cells lay from about 1.5 eV under measured ones (SiO₂ and AlN) to about 1 over (Nb₂O₅), so whether a level near an edge is in a real film's gap isn't settled.", "check_against_measurements": "In HSE06, eleven vertical levels in amorphous oxides were 0.9 eV from measured absorption, photoemission and detrapping energies (root mean square), which misses our bar of 0.6, though an absorption also has the attraction that these leave out. The error in a change was 1.2 eV, against 2.1 for predicting none. HSE06's thermodynamic levels in two silicate glasses failed against redox potentials in melts: under 80% of pairs were in order, and changes were worse than predicting none. A melt compensates each charge and these cells don't, and the errors follow the defect's charge, by about 1 eV for each unit.", "definitions": "A level is the Fermi level at which two relaxed charges are equal in energy, whatever barrier lies between them. A vertical level keeps the atoms of its first charge, and has no attraction between electron and hole. Each method's edges are its own highest filled and lowest empty levels of the same cell with nothing added. They can be tail states, and they and the film's own traps can lie on the miscoordinated atoms that a fast quench leaves. U is the level at which a charge gains an electron less that at which it loses one. It is given only at sites where every carrier is on or beside the defect, and the spin on the Co changes in both steps with no bond between anions made or broken, so its mean needn't be the difference of the mean levels. A carrier counts as spread if under about half of it lies in a sphere of 15 atoms' volume. So small a cell can't hold a shallow, hydrogen-like state. A state with no unpaired electron is spin-restricted. Each method has its own state of each charge, which is the lowest that it found, except that one with a spread carrier has to be 0.7 eV lower to count, and one with a carrier trapped elsewhere 0.5 eV. Charges that weren't tried can be lower, as the film itself can trap further carriers. A bond is any contact within 0.45 Å of the covalent radii's sum that no third atom bridges at over 80°. Formation energies have the Fermi level at the method's own valence edge, and exchange atoms with fcc Co and Si. They leave out what the glass itself gained, where undoing the defect shows a gain. If the Co held all the change, its formal valence would be the charge plus 4.", "charges_tried": ["+1", "0", "−1", "−2", "−3"], "sites": 6, "levels": [{"charges": "+1/0", "above_valence_edge_in_hse06_ev": {"mean": 0.71, "standard_deviation": 0.43, "sites": 6}, "below_conduction_edge_in_hse06_ev": {"mean": 5.23, "standard_deviation": 0.49, "sites": 6}, "above_valence_edge_by_site_in_hse06_ev": [1.28, 0.63, 0.27, 0.35, 0.54, 1.22], "above_valence_edge_where_all_carriers_are_on_or_beside_the_defect_in_hse06_ev": {"mean": 0.61, "standard_deviation": 0.4, "sites": 5}, "above_valence_edge_in_r2scan_ev": {"mean": 0.29, "standard_deviation": 0.2, "sites": 6}, "notes_on_hse06": ["At 1 of the 6 sites a carrier lies mainly on the film's atoms beyond the defect's first neighbours at charge +1, in a trap that the film has anyway or that the defect made."]}, {"charges": "0/−1", "above_valence_edge_in_hse06_ev": {"mean": 1.75, "standard_deviation": 0.43, "sites": 6}, "below_conduction_edge_in_hse06_ev": {"mean": 4.19, "standard_deviation": 0.37, "sites": 6}, "above_valence_edge_by_site_in_hse06_ev": [1.51, 2.27, 2.22, 1.69, 1.7, 1.13], "above_valence_edge_in_r2scan_ev": {"mean": 1.55, "standard_deviation": 0.42, "sites": 6}, "notes_on_hse06": ["At 1 of the 6 sites the spin changes on the atoms beside the Co, and hardly on the Co itself."]}, {"charges": "−1/−2", "above_valence_edge_in_hse06_ev": {"mean": 2.72, "standard_deviation": 0.43, "sites": 6}, "below_conduction_edge_in_hse06_ev": {"mean": 3.22, "standard_deviation": 0.45, "sites": 6}, "above_valence_edge_by_site_in_hse06_ev": [3.17, 2.31, 2.53, 3.27, 2.73, 2.27], "above_valence_edge_in_r2scan_ev": {"mean": 2.28, "standard_deviation": 0.4, "sites": 6}}, {"charges": "−2/−3", "above_valence_edge_in_hse06_ev": {"mean": 5.6, "standard_deviation": 0.34, "sites": 6}, "below_conduction_edge_in_hse06_ev": {"mean": 0.34, "standard_deviation": 0.37, "sites": 6}, "above_valence_edge_by_site_in_hse06_ev": [5.89, 5.09, 5.84, 5.69, 5.26, 5.83], "above_valence_edge_in_r2scan_ev": {"mean": 4.43, "standard_deviation": 0.37, "sites": 6}, "notes_on_hse06": ["At 1 of the 6 sites it lies above the conduction edge, so charge −3 is at best metastable."]}, {"charges": "+1/−1", "above_valence_edge_in_hse06_ev": {"mean": 1.23, "standard_deviation": 0.16, "sites": 6}, "below_conduction_edge_in_hse06_ev": {"mean": 4.71, "standard_deviation": 0.16, "sites": 6}, "above_valence_edge_by_site_in_hse06_ev": [1.39, 1.45, 1.25, 1.02, 1.12, 1.17], "above_valence_edge_where_all_carriers_are_on_or_beside_the_defect_in_hse06_ev": {"mean": 1.25, "standard_deviation": 0.18, "sites": 5}, "above_valence_edge_in_r2scan_ev": {"mean": 0.92, "standard_deviation": 0.22, "sites": 6}, "notes_on_hse06": ["At 1 of the 6 sites a carrier lies mainly on the film's atoms beyond the defect's first neighbours at charge +1, in a trap that the film has anyway or that the defect made."]}], "vertical_levels": [{"from_charge": "+1", "to_charge": "0", "above_valence_edge_in_hse06_ev": {"mean": 2.03, "standard_deviation": 0.61, "sites": 5}, "below_conduction_edge_in_hse06_ev": {"mean": 3.93, "standard_deviation": 0.66, "sites": 5}, "above_valence_edge_by_site_in_hse06_ev": [3.06, 1.98, 1.47, 1.75, 1.87, null], "notes_on_hse06": ["At 1 of the 6 sites there is no value, as a carrier lay away from the defect, the orbital nearest the gap wasn't the defect's, the changed state wasn't found on it, or a calculation failed. The mean leaves such sites out."]}, {"from_charge": "0", "to_charge": "+1", "above_valence_edge_in_hse06_ev": {"mean": -0.41, "sites": 1}, "below_conduction_edge_in_hse06_ev": {"mean": 6.33, "sites": 1}, "above_valence_edge_by_site_in_hse06_ev": [null, null, null, null, -0.41, null], "notes_on_hse06": ["At 5 of the 6 sites there is no value, as a carrier lay away from the defect, the orbital nearest the gap wasn't the defect's, the changed state wasn't found on it, or a calculation failed. The mean leaves such sites out.", "At 1 of the 6 sites it lies within the valence band."]}, {"from_charge": "0", "to_charge": "−1", "above_valence_edge_in_hse06_ev": {"mean": 3.05, "standard_deviation": 0.36, "sites": 6}, "below_conduction_edge_in_hse06_ev": {"mean": 2.89, "standard_deviation": 0.31, "sites": 6}, "above_valence_edge_by_site_in_hse06_ev": [2.84, 3.39, 3.31, 2.82, 3.4, 2.55]}, {"from_charge": "−1", "to_charge": "0", "above_valence_edge_in_hse06_ev": {"mean": 0.8, "standard_deviation": 0.39, "sites": 4}, "below_conduction_edge_in_hse06_ev": {"mean": 5.17, "standard_deviation": 0.32, "sites": 4}, "above_valence_edge_by_site_in_hse06_ev": [0.35, 1.12, 1.14, 0.58, null, null], "notes_on_hse06": ["At 2 of the 6 sites there is no value, as a carrier lay away from the defect, the orbital nearest the gap wasn't the defect's, the changed state wasn't found on it, or a calculation failed. The mean leaves such sites out."]}, {"from_charge": "−1", "to_charge": "−2", "above_valence_edge_in_hse06_ev": {"mean": 4.72, "standard_deviation": 0.64, "sites": 6}, "below_conduction_edge_in_hse06_ev": {"mean": 1.22, "standard_deviation": 0.58, "sites": 6}, "above_valence_edge_by_site_in_hse06_ev": [4.57, 5.46, 5.37, 4.91, 3.99, 4.02]}, {"from_charge": "−2", "to_charge": "−1", "above_valence_edge_in_hse06_ev": {"mean": 1.26, "standard_deviation": 0.45, "sites": 6}, "below_conduction_edge_in_hse06_ev": {"mean": 4.68, "standard_deviation": 0.48, "sites": 6}, "above_valence_edge_by_site_in_hse06_ev": [1.94, 0.69, 1.21, 1.27, 1.54, 0.91]}, {"from_charge": "−2", "to_charge": "−3", "above_valence_edge_in_hse06_ev": {"mean": 6.36, "standard_deviation": 0.34, "sites": 3}, "below_conduction_edge_in_hse06_ev": {"mean": -0.4, "standard_deviation": 0.26, "sites": 3}, "above_valence_edge_by_site_in_hse06_ev": [null, 6.3, 6.73, null, null, 6.06], "notes_on_hse06": ["At 3 of the 6 sites there is no value, as a carrier lay away from the defect, the orbital nearest the gap wasn't the defect's, the changed state wasn't found on it, or a calculation failed. The mean leaves such sites out.", "At 3 of the 6 sites it lies within the conduction band."]}, {"from_charge": "−3", "to_charge": "−2", "above_valence_edge_in_hse06_ev": {"mean": 3.89, "standard_deviation": 0.36, "sites": 6}, "below_conduction_edge_in_hse06_ev": {"mean": 2.05, "standard_deviation": 0.4, "sites": 6}, "above_valence_edge_by_site_in_hse06_ev": [4.15, 3.77, 3.64, 4.33, 3.38, 4.09]}], "u_by_charge_in_hse06_ev": {"0": {"mean": 1.65, "standard_deviation": 0.31, "sites": 3}, "−1": {"mean": 0.95, "standard_deviation": 0.74, "sites": 5}, "−2": {"mean": 2.89, "standard_deviation": 0.45, "sites": 6}}, "states_in_hse06": [{"charge": "+1", "sites_by_where_its_carriers_lie": {"on or beside the defect": 5, "some trapped elsewhere in the film": 1}, "sites_where_it_is_the_lowest_of_the_charges_tried_somewhere_in_the_gap": 6, "sites_by_unpaired_electrons": {"4": 4, "2": 2}, "sites_by_element_with_most_spin": {"Co": 6}, "sites_with_a_new_bond_between_anions": {"O–O": 1}, "the_guests_spin_and_bonds_are_of": "the 5 of these sites with no carrier elsewhere", "spin_on_the_added_Co_where_the_state_has_unpaired_electrons": {"mean": 2.42, "standard_deviation": 0.31, "sites": 5}, "bonds_of_the_added_Co": {"O": {"mean_number": 4.2, "mean_length_angstrom": 1.75}}, "formation_energy_in_r2scan_ev": {"mean": 6.68, "standard_deviation": 0.34, "sites": 6}}, {"charge": "0", "sites_by_where_its_carriers_lie": {"on or beside the defect": 6}, "sites_where_it_is_the_lowest_of_the_charges_tried_somewhere_in_the_gap": 5, "sites_by_unpaired_electrons": {"5": 4, "3": 1, "1": 1}, "sites_by_element_with_most_spin": {"Co": 6}, "spin_on_the_added_Co_where_the_state_has_unpaired_electrons": {"mean": 2.77, "standard_deviation": 0.98, "sites": 6}, "bonds_of_the_added_Co": {"O": {"mean_number": 4.3, "mean_length_angstrom": 1.79}}, "formation_energy_in_r2scan_ev": {"mean": 6.96, "standard_deviation": 0.27, "sites": 6}}, {"charge": "−1", "sites_by_where_its_carriers_lie": {"on or beside the defect": 6}, "sites_where_it_is_the_lowest_of_the_charges_tried_somewhere_in_the_gap": 6, "sites_by_unpaired_electrons": {"4": 5, "2": 1}, "sites_by_element_with_most_spin": {"Co": 6}, "spin_on_the_added_Co_where_the_state_has_unpaired_electrons": {"mean": 2.94, "standard_deviation": 0.57, "sites": 6}, "bonds_of_the_added_Co": {"O": {"mean_number": 4.3, "mean_length_angstrom": 1.87}}, "formation_energy_in_r2scan_ev": {"mean": 8.51, "standard_deviation": 0.67, "sites": 6}}, {"charge": "−2", "sites_by_where_its_carriers_lie": {"on or beside the defect": 6}, "sites_where_it_is_the_lowest_of_the_charges_tried_somewhere_in_the_gap": 6, "sites_by_unpaired_electrons": {"3": 6}, "sites_by_element_with_most_spin": {"Co": 6}, "spin_on_the_added_Co_where_the_state_has_unpaired_electrons": {"mean": 2.72, "standard_deviation": 0.01, "sites": 6}, "bonds_of_the_added_Co": {"O": {"mean_number": 4.3, "mean_length_angstrom": 2.02}}, "formation_energy_in_r2scan_ev": {"mean": 10.79, "standard_deviation": 0.69, "sites": 6}}, {"charge": "−3", "sites_by_where_its_carriers_lie": {"on or beside the defect": 6}, "sites_where_it_is_the_lowest_of_the_charges_tried_somewhere_in_the_gap": 5, "sites_by_unpaired_electrons": {"2": 5, "0": 1}, "sites_by_element_with_most_spin": {"Co": 5}, "spin_on_the_added_Co_where_the_state_has_unpaired_electrons": {"mean": 2.06, "standard_deviation": 0.15, "sites": 5}, "bonds_of_the_added_Co": {"O": {"mean_number": 3.5, "mean_length_angstrom": 2.01}}, "formation_energy_in_r2scan_ev": {"mean": 15.22, "standard_deviation": 0.74, "sites": 6}}], "film": {"cells": 6, "atoms_in_a_cell": {"Hf": 18, "O": 72, "Si": 18}, "atoms_of_all_its_cells_by_number_of_bonds_in_r2scan": {"Hf": {"5": 20, "6": 59, "7": 25, "8": 4}, "O": {"2": 219, "3": 196, "4": 17}, "Si": {"4": 107, "5": 1}}, "density_in_r2scan_rvv10_g_per_cm3": 5.42, "static_dielectric_constant_in_r2scan": 9.19, "electronic_dielectric_constant_in_r2scan": 3.09, "gap_in_hse06_ev": 5.94, "gap_in_r2scan_ev": 4.77, "cells_found_to_trap_one_hole_stably_with_nothing_added_in_hse06": "6 of 6", "level_of_that_hole_above_valence_edge_in_hse06_ev": {"mean": 0.82, "standard_deviation": 0.19, "sites": 6}, "cells_found_to_trap_one_electron_stably_with_nothing_added_in_hse06": "6 of 6", "level_of_that_electron_above_valence_edge_in_hse06_ev": {"mean": 5.36, "standard_deviation": 0.13, "sites": 6}}, "run_times": ["a batch of r²SCAN relaxations in our DFT code, 149 runs (108 atoms): 13 to 1,450 s each on 16 vCPUs (AMD EPYC, Intel Xeon).", "a batch of HSE06 relaxations in our DFT code, 44 runs (108 atoms): 48 to 2,982 s each on 16 vCPUs (AMD EPYC).", "a batch of HSE06 single points in our DFT code, 6 runs (108 atoms): 806 to 4,990 s each on 16 vCPUs (AMD EPYC)."]}